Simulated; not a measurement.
{"material": "amorphous Ni₈₂P₁₁Zr₇", "nominal_atomic_percent": {"Ni": 82.0, "P": 11.0, "Zr": 7.0}, "how_its_cells_were_made": "The learned potential PET-MAD-S 1.6 cooled 6 melts of about 100 atoms (starting temperature 1600 to 1800 K) at 18 to 19 K/ps, with its pressure corrected to DFT's, to 45% of their starting temperature, and then to 300 K in a few ps. VASP, in r²SCAN at one k-point, with collinear spin from a ferromagnetic start, then relaxed each glass's atoms and volume at 0 K. So fast a quench leaves more disorder than a real glass has, and the composition may really crystallise or unmix.", "cell": "Number 6 of 6. One cell's values scatter about the glass's.", "atoms_in_the_cell": {"Ni": 80, "P": 10, "Zr": 7}, "structure": {"method": "A learned potential's quench, relaxed in r²SCAN by VASP.", "cubic_cell_side_angstrom": 10.352, "positions_angstrom": {"Ni": [[0.44, 5.78, 7.17], [9.14, 2.3, 3.13], [9.45, 3.85, 6.82], [4.94, 3.69, 4.44], [0.17, 1.81, 7.74], [6.82, 8.19, 1.58], [2.45, 1.9, 7.86], [1.6, 3.68, 6.62], [5.45, 7.3, 10.07], [2.98, 5.64, 7.46], [8.87, 4.78, 2.92], [9.48, 6.04, 9.26], [5.16, 9.63, 7.8], [6.26, 7.43, 7.82], [5.89, 8.09, 3.77], [2.07, 4.58, 0.84], [1.48, 0.19, 9.97], [2.69, 2.4, 4.92], [6.94, 1.57, 9.45], [2.82, 9.81, 8.06], [3.29, 0.79, 1.27], [0.5, 4.44, 4.57], [3.98, 3.12, 1.37], [3.93, 0.75, 6.32], [7.42, 9.88, 8.22], [9.23, 8.73, 2.23], [7.75, 5.46, 7.42], [10.29, 6.83, 3.26], [0.4, 9.65, 8.07], [1.6, 8.07, 9.36], [0.03, 2.16, 5.27], [5.01, 10.12, 4.46], [3.59, 9.07, 10.34], [2.76, 0.21, 3.71], [3.82, 7.7, 8.39], [9.06, 8.55, 4.82], [3.51, 8.35, 3.64], [4.26, 3.15, 6.86], [2.3, 6.43, 4.95], [1.27, 8.62, 4.25], [9.17, 0.1, 6.44], [0.79, 3.88, 8.88], [4.54, 6.04, 3.92], [8.22, 1.98, 7.56], [2.09, 2.42, 10.32], [8.26, 2.21, 0.92], [6.95, 7.12, 5.61], [3.23, 6.44, 10.33], [9.86, 8.75, 10.24], [6.0, 3.56, 0.3], [6.7, 3.13, 2.73], [8.94, 5.87, 5.32], [8.52, 3.71, 9.18], [7.89, 7.06, 3.36], [1.71, 7.92, 6.94], [6.85, 3.49, 6.06], [10.02, 0.54, 1.34], [5.32, 5.43, 6.39], [5.86, 1.32, 1.21], [4.53, 7.41, 1.79], [9.24, 0.55, 9.28], [7.9, 1.56, 5.12], [0.6, 6.64, 0.78], [9.99, 4.06, 0.85], [6.1, 3.69, 8.31], [7.87, 10.1, 0.62], [6.84, 5.15, 4.3], [6.26, 5.68, 1.93], [8.58, 6.53, 1.12], [6.1, 1.36, 7.14], [4.51, 1.71, 3.16], [4.88, 9.69, 2.14], [2.35, 6.56, 2.49], [7.72, 7.98, 9.72], [7.05, 5.62, 9.69], [2.77, 4.29, 3.35], [10.09, 0.17, 3.79], [3.63, 4.02, 9.23], [5.84, 9.65, 10.1], [6.91, 9.49, 5.9]], "P": [[3.29, 4.61, 5.51], [5.03, 5.65, 8.59], [8.63, 3.67, 4.79], [1.42, 5.9, 9.19], [5.67, 1.77, 5.05], [0.75, 4.99, 2.49], [0.31, 7.13, 5.45], [7.82, 4.38, 1.03], [4.09, 5.26, 1.75], [10.31, 2.17, 10.12]], "Zr": [[7.42, 0.1, 3.11], [4.26, 8.06, 5.97], [1.43, 0.15, 5.91], [1.39, 2.14, 2.61], [8.97, 7.91, 7.43], [4.38, 1.44, 9.29], [1.59, 9.0, 1.72]]}}, "density": {"method": "The volume that VASP's r²SCAN gave after the learned potential's quench.", "known_error": "Against 31 measured amorphous metals it was 3% high on average, and its root-mean-square error in a change was 9%.", "g_per_cm3": 8.45}}